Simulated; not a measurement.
{"formula": "Na3Ca2TaSe6", "space_group": "C2/m", "property": "relaxed structure and formation energy", "method": {"name": "r²SCAN+rVV10", "program": "dft"}, "notes": ["A learned potential took the relaxation's first steps, and DFT finished it. No distortion of lower symmetry was looked for, except any that an order of spins or orbitals brings, so the crystal may be unstable against one.", "The values with spin–orbit coupling rest on a further run, with no atom moved. All the others leave it out.", "The hull is built from a list of measured and predicted phases of these elements, in the same method. Most of those were relaxed by a learned potential and then loosely by DFT, which in a few left the potential's cell as it was.", "In our tests the cohesive energies of 22 transition metals missed by 0.4 eV per atom on average, and a compound carries its elements' errors in proportion.", "A label such as Na1 counts that element's sites, in the structure's order.", "The formation energy is relative to bcc Na, fcc Ca, bcc Ta and trigonal Se.", "Our list of phases has no other structure of this formula, so none was compared.", "The gap in r²SCAN+rVV10 is typically 20 to 30% too narrow, by our tests.", "With spin–orbit coupling a gap in r²SCAN+rVV10 is usually too narrow, so it needn't be nearer the real one than the gap without."], "values": {"formation_energy_eV_per_atom": -1.538, "energy_above_hull_meV_per_atom": 16, "cohesive_energy_eV_per_atom": 4.24, "band_gap_eV": 1.27, "gap_is_direct": false, "least_direct_gap_eV": 1.44, "density_g_per_cm3": 4.6, "volume_Å3_per_atom": 24.17, "magnetic_order": "none", "formation_energy_with_spin_orbit_eV_per_atom": -1.537, "band_gap_with_spin_orbit_eV": 1.09, "least_direct_gap_with_spin_orbit_eV": 1.23, "dimensions_of_bonding": 3, "is_polar": false, "nearest_neighbours_Å": {"Ta–Se": 2.6, "Ca–Se": 2.9, "Na–Se": 2.9}, "neighbours": {"Na1": "6 Se (4 at 2.90 and 2 at 3.19 Å) [NaSe₆ octahedron, uneven bonds, angles 79 to 101°]", "Na2": "6 Se (2 at 2.92, 2 at 2.95 and 2 at 3.11 Å) [NaSe₆ octahedron, angles 77 to 97°]", "Ca": "6 Se (4 at 2.90 and 2 at 2.91 Å) [CaSe₆ octahedron, angles 80 to 95°]", "Ta": "6 Se (2 at 2.60 and 4 at 2.62 Å) [TaSe₆ octahedron]", "Se1": "1 Ta at 2.60 Å, 2 Ca at 2.90 Å and 3 Na (2 at 2.95 and 1 at 3.19 Å)", "Se2": "1 Ta at 2.62 Å, 3 Na (1 at 2.90, 1 at 2.92 and 1 at 3.11 Å) and 2 Ca at 2.90 and 2.91 Å"}, "lowest_mixture_of_other_formulas": [{"formula": "Na3TaSe4", "space_group": "Fdd2", "share_of_atoms": 0.667, "formation_energy_eV_per_atom": -1.162, "structure_is_by_analogy": true}, {"formula": "CaSe", "space_group": "Fm-3m", "share_of_atoms": 0.333, "formation_energy_eV_per_atom": -2.337, "structure_is_from": "the Materials Project"}], "energy_above_that_mixture_meV_per_atom": 16}, "structure": {"cell": {"a": 7.037, "b": 12.189, "c": 7.167, "beta": 109.35}, "sites": [["Na", "2a", 0, 0, 0], ["Na", "4g", 0, 0.3284, 0], ["Ca", "4h", 0, 0.1663, 0.5], ["Ta", "2d", 0, 0.5, 0.5], ["Se", "4i", 0.276, 0, 0.7246], ["Se", "8j", 0.2269, 0.3488, 0.7273]], "relaxed_in": "r²SCAN+rVV10", "before_relaxation": {"source": "a calculated one from the Alexandria database", "space_group": "C2/m", "cell": {"a": 7.111, "b": 12.328, "c": 7.309, "beta": 109.18}, "sites": [["Na", "2a", 0, 0, 0], ["Na", "4g", 0, 0.3301, 0], ["Ca", "4h", 0, 0.1666, 0.5], ["Ta", "2d", 0, 0.5, 0.5], ["Se", "4i", 0.2753, 0, 0.7209], ["Se", "8j", 0.2255, 0.3494, 0.7245]]}}, "notes_on_the_results": {"notes": ["Through its 6 Se, each Na shares edges with 6 Na, 4 Ca and 2 Ta, and corners with 4 Ca and 2 Ta. Through its 6 Se, Ca shares edges with 6 Na, 3 Ca and 3 Ta, and corners with 6 Na. Through its 6 Se, Ta shares edges with 6 Na and 6 Ca, and corners with 6 Na.", "No moments survive from a start with parallel spins.", "The band gap is indirect, from Γ to the zone-boundary point k = (0.5, 0.5, −0.5). The least direct gap lies at Γ. Here k is in the reciprocal axes of the conventional cell."], "on_the_method": {"known_error": "On compounds with a large volume per atom in our tests, it missed measured formation enthalpies by 0.06 eV per atom and volumes by 1.7% on average. Its competing phases and elements may have used any of our builds. Put on one zero, their energies agreed within 0.13 meV per atom in nine of ten, but about one magnetic run in fifty ended in another state."}}, "run_times": {"relaxation_and_ground_state": ["The learned potential PET-MAD, first guess at the structure, which DFT may not use (12 atoms): 9 s on 4 vCPUs (AMD EPYC).", "r²SCAN+rVV10 single point, 2 runs (12 atoms): 11 s (3×3×3 k-mesh) and 29 s (32 k-points, spin-polarised) on 4 vCPUs (Intel Xeon).", "r²SCAN+rVV10 single point (12 atoms, 135 k-points): 16 s on 16 vCPUs (Intel Xeon).", "r²SCAN+rVV10 relaxation (12 atoms, 32 k-points, 5 steps): 12 s on 16 vCPUs (Intel Xeon).", "r²SCAN+rVV10 single point with band energies (12 atoms, 36 k-points, bands at 65 k-points): 16 s on 16 vCPUs (Intel Xeon).", "r²SCAN+rVV10 single point with band energies (12 atoms, 36 k-points, bands at 18 k-points): 24 s on 4 vCPUs (Intel Xeon).", "r²SCAN+rVV10+SOC single point with band energies, 2 runs (12 atoms, 3×3×3 k-mesh): 11 s (bands at 10 k-points) and 12 s (with a search for the band edges over many further k-points) on 16 vCPUs (Intel Xeon).", "Together these used 23 vCPU-minutes."]}}